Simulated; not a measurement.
{"formula": "Ti2PdAl", "space_group": "P4/mmm", "property": "magnetic ground state among collinear orders", "method": {"name": "r²SCAN", "program": "dft", "known_error": "On metals with no moment on V to Ni or in an f shell in our tests, it told rightly whether a magnet has a net moment or is an antiferromagnet in 4 of 7, gave moments to 7 of 18 that have no magnetic order, and made weak magnets' moments several times too large. Its competing phases and elements may have used any of our builds. Put on one zero, their energies agreed within 0.13 meV per atom in nine of ten, but about one magnetic run in fifty ended in another state."}, "notes": ["The moments are spins alone, and a site's is that within a sphere whose radius is about 0.4 of its atom's shortest bond.", "r²SCAN can give a metal moments that are too large, or that the real one lacks, and can choose the wrong order."], "caution": "Some of these results are doubtful; see the notes after them.", "values": {"magnetic_order": "antiferromagnetic", "kind_of_order_is_decided_in_this_method": true, "net_moment_μB_per_formula_unit": 0.0, "site_moments_μB": {"Ti": [0.7, -0.7]}, "list_of_orders": [{"order": "the ground state's order (spins opposed in none of the Ti–Ti pairs at 2.75 Å and all at 4.17 Å)", "energy_meV_per_magnetic_atom": -5.1}, {"order": "spins opposed in none of the Ti–Ti pairs at 2.75 Å and half at 4.17 Å", "energy_meV_per_magnetic_atom": -1.6}, {"order": "parallel spins", "energy_meV_per_magnetic_atom": 0}, {"order": "spins opposed in half of the Ti–Ti pairs at 2.75 Å and all at 4.17 Å", "energy_meV_per_magnetic_atom": 4.1}]}, "structure": {"cell": {"a": 3.888, "c": 4.165}, "sites": [["Ti", "2e", 0, 0.5, 0.5], ["Pd", "1a", 0, 0, 0], ["Al", "1c", 0.5, 0.5, 0]], "relaxed_in": "r²SCAN", "starting_structure": "a calculated one from the Alexandria database"}, "ground_state": {"method": "r²SCAN", "program": "dft", "energy_above_hull_meV_per_atom": 6}, "notes_on_the_results": {"notes": ["By their coarse meshes of k-points, the list's energies can be several meV off.", "Spins are parallel out to 3.89 Å, and opposed in all of the Ti–Ti pairs at 4.16 Å and in all at 4.99 Å. The spins form alternating (001) layers, 4.2 Å apart.", "This is the lowest state found from 12 collinear starts. The list's distances and energies, per Ti, are from rougher runs with fewer k-points, on the structure relaxed from parallel spins. With the two compared states relaxed and with the full k-points, this state lies 5.8 meV per Ti below parallel spins. The list leaves out further states, from +4.6 up."]}}